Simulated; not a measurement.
{"series": "Ions by the loss of H from MH2FCl, in the gas", "what_changes": "the central atom, M", "about": "These values are gathered from the members' own records, and the series may have further members that aren't given here. A pair of members is compared in the methods that have both. The methods disagree on it if two put it in opposite orders, each by more than any stated margin, and it's otherwise too close to tell if one is within that margin. Signs are counted likewise. A percentage is null where the mean size is within the margin. Agreement between methods doesn't show that they're right.", "quantities": [{"quantity": "the threshold at 0 K of dissociative attachment, with the electron on what is lost, in eV", "methods_and_checks": ["A threshold is the least energy that an electron has to bring for the parts at rest, with no barrier or resonance calculated, and a negative one means that the step gives out energy. Single points in PySCF, in a triple-zeta basis with diffuse functions (quadruple zeta for CCSD(T)), on ωB97X-D3(BJ) structures, with a shared spin–orbit shift and, unless the value is vertical, zero-point energy. A member may never have been made. Each ion has the lowest form that any start reached. Other isomers weren't searched for, and may lie lower. Thresholds of attachment aren't checked against measurements."], "members": [{"member": "e⁻ + CH2FCl → CHFCl + H⁻", "ωB97M-V": 3.42, "PBE0-D3(BJ)": 3.42, "r²SCAN-D4": 3.27, "B2GP-PLYP-D3(BJ)": 3.59, "CCSD(T)": 3.48}, {"member": "e⁻ + SiH2FCl → SiHFCl + H⁻", "ωB97M-V": 3.24, "PBE0-D3(BJ)": 3.19, "r²SCAN-D4": 3.1, "B2GP-PLYP-D3(BJ)": 3.39, "CCSD(T)": 3.3}, {"member": "e⁻ + GeH2FCl → GeHFCl + H⁻", "ωB97M-V": 2.67, "PBE0-D3(BJ)": 2.74, "r²SCAN-D4": 2.64, "B2GP-PLYP-D3(BJ)": 2.91, "CCSD(T)": 2.83}], "agreement": {"margin": 0.05, "all methods": {"on_each_member's_sign": {"agree": 3, "disagree": 0}, "on_each_pair's_order": {"agree": 3, "disagree": 0}}, "PBE0-D3(BJ) against ωB97M-V": {"on_each_member's_sign": {"agree": 3, "disagree": 0}, "on_each_pair's_order": {"agree": 3, "disagree": 0}, "mean_difference": 0.00667, "mean_absolute_difference_as_percent_of_the_mean_size": 1.3, "mean_absolute_difference_in_changes_between_members_as_percent_of_their_mean_size": 16.0}, "r²SCAN-D4 against ωB97M-V": {"on_each_member's_sign": {"agree": 3, "disagree": 0}, "on_each_pair's_order": {"agree": 3, "disagree": 0}, "mean_difference": -0.107, "mean_absolute_difference_as_percent_of_the_mean_size": 3.4, "mean_absolute_difference_in_changes_between_members_as_percent_of_their_mean_size": 16.0}, "B2GP-PLYP-D3(BJ) against ωB97M-V": {"on_each_member's_sign": {"agree": 3, "disagree": 0}, "on_each_pair's_order": {"agree": 3, "disagree": 0}, "mean_difference": 0.187, "mean_absolute_difference_as_percent_of_the_mean_size": 6.0, "mean_absolute_difference_in_changes_between_members_as_percent_of_their_mean_size": 12.0}, "CCSD(T) against ωB97M-V": {"on_each_member's_sign": {"agree": 3, "disagree": 0}, "on_each_pair's_order": {"agree": 3, "disagree": 0}, "mean_difference": 0.0933, "mean_absolute_difference_as_percent_of_the_mean_size": 3.0, "mean_absolute_difference_in_changes_between_members_as_percent_of_their_mean_size": 13.3}}}, {"quantity": "the threshold at 0 K of dissociative ionisation, in eV", "methods_and_checks": ["A threshold is the least energy that an electron has to bring for the parts at rest, with no barrier or resonance calculated, and a negative one means that the step gives out energy. Single points in PySCF, in a triple-zeta basis with diffuse functions (quadruple zeta for CCSD(T)), on ωB97X-D3(BJ) structures, with a shared spin–orbit shift and, unless the value is vertical, zero-point energy. A member may never have been made. Each ion has the lowest form that any start reached. Other isomers weren't searched for, and may lie lower. The check that follows covers only the members that are marked as within it. On 16 measured thresholds of dissociative ionisation (of halomethanes, three hydrides and three carbonyls), ωB97M-V is off by a mean of 0.25 eV (2.1%), which passes the limit of 3% that was set beforehand, as do its trends."], "members": [{"member": "e⁻ + CH2FCl → CHFCl⁺ + H + 2 e⁻", "note": "It's within the check.", "ωB97M-V": 12.51, "PBE0-D3(BJ)": 12.51, "r²SCAN-D4": 12.47, "B2GP-PLYP-D3(BJ)": 12.52, "CCSD(T)": 12.62}, {"member": "e⁻ + SiH2FCl → SiHFCl⁺ + H + 2 e⁻", "ωB97M-V": 11.92, "PBE0-D3(BJ)": 11.92, "r²SCAN-D4": 11.96, "B2GP-PLYP-D3(BJ)": 11.91, "CCSD(T)": 12.02}, {"member": "e⁻ + GeH2FCl → GeHFCl⁺ + H + 2 e⁻", "ωB97M-V": 11.93, "PBE0-D3(BJ)": 11.88, "r²SCAN-D4": 11.95, "B2GP-PLYP-D3(BJ)": 11.9, "CCSD(T)": 12.02}], "agreement": {"margin": 0.05, "all methods": {"on_each_member's_sign": {"agree": 3, "disagree": 0}, "on_each_pair's_order": {"agree": 2, "disagree": 0, "too_close_to_tell": 1}}, "PBE0-D3(BJ) against ωB97M-V": {"on_each_member's_sign": {"agree": 3, "disagree": 0}, "on_each_pair's_order": {"agree": 2, "disagree": 0, "too_close_to_tell": 1}, "mean_difference": -0.0167, "mean_absolute_difference_as_percent_of_the_mean_size": 0.1, "mean_absolute_difference_in_changes_between_members_as_percent_of_their_mean_size": 8.5}, "r²SCAN-D4 against ωB97M-V": {"on_each_member's_sign": {"agree": 3, "disagree": 0}, "on_each_pair's_order": {"agree": 2, "disagree": 0, "too_close_to_tell": 1}, "mean_difference": 0.00667, "mean_absolute_difference_as_percent_of_the_mean_size": 0.3, "mean_absolute_difference_in_changes_between_members_as_percent_of_their_mean_size": 13.6}, "B2GP-PLYP-D3(BJ) against ωB97M-V": {"on_each_member's_sign": {"agree": 3, "disagree": 0}, "on_each_pair's_order": {"agree": 2, "disagree": 0, "too_close_to_tell": 1}, "mean_difference": -0.01, "mean_absolute_difference_as_percent_of_the_mean_size": 0.1, "mean_absolute_difference_in_changes_between_members_as_percent_of_their_mean_size": 6.8}, "CCSD(T) against ωB97M-V": {"on_each_member's_sign": {"agree": 3, "disagree": 0}, "on_each_pair's_order": {"agree": 2, "disagree": 0, "too_close_to_tell": 1}, "mean_difference": 0.1, "mean_absolute_difference_as_percent_of_the_mean_size": 0.8, "mean_absolute_difference_in_changes_between_members_as_percent_of_their_mean_size": 3.4}}}, {"quantity": "the threshold at 0 K of dissociative attachment, with the electron on what remains, in eV", "methods_and_checks": ["A threshold is the least energy that an electron has to bring for the parts at rest, with no barrier or resonance calculated, and a negative one means that the step gives out energy. Single points in PySCF, in a triple-zeta basis with diffuse functions (quadruple zeta for CCSD(T)), on ωB97X-D3(BJ) structures, with a shared spin–orbit shift and, unless the value is vertical, zero-point energy. A member may never have been made. Each ion has the lowest form that any start reached. Other isomers weren't searched for, and may lie lower. Thresholds of attachment aren't checked against measurements."], "members": [{"member": "e⁻ + CH2FCl → CHFCl⁻ + H", "ωB97M-V": 3.03, "PBE0-D3(BJ)": 3.09, "r²SCAN-D4": 3.01, "B2GP-PLYP-D3(BJ)": 3.07, "CCSD(T)": 3.06}, {"member": "e⁻ + SiH2FCl → SiHFCl⁻ + H", "ωB97M-V": 1.84, "PBE0-D3(BJ)": 1.82, "r²SCAN-D4": 1.92, "B2GP-PLYP-D3(BJ)": 1.94, "CCSD(T)": 1.96}, {"member": "e⁻ + GeH2FCl → GeHFCl⁻ + H", "ωB97M-V": 0.56, "PBE0-D3(BJ)": 0.57, "r²SCAN-D4": 0.6, "B2GP-PLYP-D3(BJ)": 0.62, "CCSD(T)": 0.69}], "agreement": {"margin": 0.05, "all methods": {"on_each_member's_sign": {"agree": 3, "disagree": 0}, "on_each_pair's_order": {"agree": 3, "disagree": 0}}, "PBE0-D3(BJ) against ωB97M-V": {"on_each_member's_sign": {"agree": 3, "disagree": 0}, "on_each_pair's_order": {"agree": 3, "disagree": 0}, "mean_difference": 0.0167, "mean_absolute_difference_as_percent_of_the_mean_size": 1.7, "mean_absolute_difference_in_changes_between_members_as_percent_of_their_mean_size": 3.2}, "r²SCAN-D4 against ωB97M-V": {"on_each_member's_sign": {"agree": 3, "disagree": 0}, "on_each_pair's_order": {"agree": 3, "disagree": 0}, "mean_difference": 0.0333, "mean_absolute_difference_as_percent_of_the_mean_size": 2.6, "mean_absolute_difference_in_changes_between_members_as_percent_of_their_mean_size": 4.0}, "B2GP-PLYP-D3(BJ) against ωB97M-V": {"on_each_member's_sign": {"agree": 3, "disagree": 0}, "on_each_pair's_order": {"agree": 3, "disagree": 0}, "mean_difference": 0.0667, "mean_absolute_difference_as_percent_of_the_mean_size": 3.7, "mean_absolute_difference_in_changes_between_members_as_percent_of_their_mean_size": 2.4}, "CCSD(T) against ωB97M-V": {"on_each_member's_sign": {"agree": 3, "disagree": 0}, "on_each_pair's_order": {"agree": 3, "disagree": 0}, "mean_difference": 0.0933, "mean_absolute_difference_as_percent_of_the_mean_size": 5.2, "mean_absolute_difference_in_changes_between_members_as_percent_of_their_mean_size": 4.0}}}]}